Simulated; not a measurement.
{"formula": "CsLuMnS3", "space_group": "Cmcm", "property": "magnetocrystalline anisotropy and orbital moments", "method": {"name": "r²SCAN with spin–orbit coupling, in the projected form, by second variation", "program": "dft", "known_error": "On insulators with first-row d³ or high-spin d⁵ ions in our tests, it missed the measured anisotropy by up to 0.35 meV per magnetic atom. On eight of those in the DFT code, second variation missed by up to 0.13 meV, which was half of that crystal's measured value, and gave the wrong sign for one with a tiny anisotropy. r²SCAN has no unique form for spins that can tilt. On 60 random magnets with small cells, in the DFT code but with older PAW data and coarser k-meshes, the spin–orbit part in its multicollinear form, which we trust less, differed from the projected form's by a median of 21%, and had the other sign for 6. In the projected form, second variation came within 10% of self-consistent runs for 56 of the 58 of those that had both."}, "notes": ["In the calculated order, spins are opposed in all of the Mn–Mn pairs at 3.95 Å and in none at 5.37 Å. The real crystal's pattern can be another.", "The anisotropy is for 0 K, and includes the dipolar energy. We haven't tested the orbital moments against measurements.", "An element's sites are numbered as they come in the structure.", "The remaining notes are on the crystal's structure and ground state.", "Without a U, the gap in r²SCAN+rVV10 of a compound with moments on an open d shell can be several times too narrow.", "r²SCAN+rVV10 can choose the wrong magnetic order, or give one to a crystal that really has none."], "values": {"anisotropy_constant_MJ_per_m3": 0.039, "anisotropy_energy_meV_per_magnetic_atom": 0.039, "easy_axis": "c", "hard_axis": "[1 −0.01 0]", "direction_is_clear_of_the_known_error": false, "orbital_moments_μB": {"spins along c": {"Mn": 0.005}, "spins along [0.13 1 0]": {"Mn": 0.01}}}, "structure": {"cell": {"a": 3.949, "b": 15.287, "c": 10.434}, "sites": [["Cs", "4c", 0, 0.2627, 0.25], ["Lu", "4a", 0, 0, 0], ["Mn", "4c", 0, 0.5415, 0.25], ["S", "4c", 0, 0.9516, 0.25], ["S", "8f", 0, 0.3853, 0.5526]], "relaxed_in": "r²SCAN+rVV10", "starting_structure": "a calculated one, made by putting other elements into a structure from the Materials Project or the Crystallography Open Database and relaxing it with the learned potential PET-OMat"}, "ground_state": {"method": "r²SCAN+rVV10", "program": "dft", "energy_above_hull_meV_per_atom": 3, "magnetic_order": "antiferromagnetic"}, "notes_on_the_results": {"notes": ["Spin–orbit coupling is added to the collinear state by second variation. In r²SCAN the spin moments within atomic spheres are Mn ±3.98, S2 ±0.04 μB. Without spin–orbit coupling, and on a rough k-mesh, the gap is about 2.2 eV.", "The easiest direction comes out as c. Spins along [0.13 1 0] cost 0.0388 meV per magnetic atom more, and along [1 −0.01 0], the hardest, 0.0862. The barrier between the first two is K = 0.0395 MJ/m³. K is less than semilocal functionals usually miss by in an insulator, so which direction is easier isn't settled. The order has less symmetry than the crystal, and this is for the domain whose spins are reversed by the shortest step along [1 −1 0] and kept by that along [110].", "In meV per magnetic atom, the energy along [0.13 1 0] less that along c is made of +0.0277 from spin–orbit coupling in second variation and +0.0111 from the dipolar fields between the atoms (without a sample's shape). Half the change in each element's spin–orbit energy is Cs +0.0026, Lu +0.0522, Mn +0.0177, S −0.0437. That splits what two elements cause together equally between them, and would add up to the first part if second order were exact.", "Orbital moments are means over a site's atoms, projected on orthogonalised (Löwdin) atomic orbitals, in second variation, and positive where parallel to the atom's spin.", "The dipolar part is summed over the spin density of the run without spin–orbit coupling. It leaves out each atom's field on itself, taking an atom to be all the points that lie nearest to it. With touching spheres as the atoms, it would be +0.0051 meV per magnetic atom, in place of +0.0111.", "In its projected form, r²SCAN sees the spin density only along the direction that is being tested, so a tilt of the spins away from that direction has no exchange field.", "The finest k-mesh has 160 points, with a smearing of 0.05 eV. The directions are compared by their free energies at that smearing. The PAW data and the cutoff, of 528 eV, are the defaults of the DFT code."]}, "run_times": {"this_property": ["r²SCAN single point (24 atoms, 20 k-points, spin-polarised): 17 s on 8 vCPUs (Intel Xeon).", "NumPy and SciPy, dipolar sum over the spin density: 12 s on 8 vCPUs (Intel Xeon).", "r²SCAN single point with force-theorem magnetic anisotropy, continued from the converged state, 2 runs (24 atoms, 20 k-points, spin-polarised): 81 s and 4.0 min (160-point k-mesh for the non-self-consistent bands) on 8 vCPUs (Intel Xeon).", "Together these used 47 vCPU-minutes."]}}